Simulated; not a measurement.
{"formula": "SrCa3Ni", "space_group": "Pm-3m", "property": "magnetic ground state among collinear orders", "method": {"name": "r²SCAN", "program": "dft", "known_error": "On metals of V to Ni other than oxides and halides in our tests, it told rightly whether a magnet has a net moment or is an antiferromagnet in 82 of 96, made strong magnets' net moments 14% too large on average, and gave moments to 13 of 22 that have no magnetic order. Its competing phases and elements may have used any of our builds. Put on one zero, their energies agreed within 0.13 meV per atom in nine of ten, but about one magnetic run in fifty ended in another state."}, "notes": ["The moments are spins alone, and a site's is that within a sphere whose radius is about 0.4 of its atom's shortest bond.", "Moments that are too large can reverse the polarisation's sign, as they do in iron.", "In our tests r²SCAN made most magnetic metals' net moments too large, a few by over half. A weak moment can be several times too large, and even a large one may not be real."], "caution": "Some of these results are doubtful; see the notes after them.", "values": {"magnetic_order": "ferromagnetic", "kind_of_order_is_decided_in_this_method": true, "net_moment_μB_per_formula_unit": 0.34, "magnetisation_T": 0.022, "site_moments_μB": {"Sr": 0.1, "Ni": 0.25}, "spin_polarisation_at_fermi_level_percent": -46, "list_of_orders": [{"order": "parallel spins", "energy_meV_per_magnetic_atom": 0}, {"order": "no moments", "energy_meV_per_magnetic_atom": 32}]}, "structure": {"cell": {"a": 5.659}, "sites": [["Sr", "1a", 0, 0, 0], ["Ca", "3c", 0, 0.5, 0.5], ["Ni", "1b", 0.5, 0.5, 0.5]], "relaxed_in": "r²SCAN", "starting_structure": "a calculated one from the Alexandria database"}, "ground_state": {"method": "r²SCAN", "program": "dft", "energy_above_hull_meV_per_atom": 46}, "notes_on_the_results": {"notes": ["By their coarse meshes of k-points, the list's energies can be several meV off.", "The polarisation is averaged over about 0.1 eV, and is negative since it favours the minority spin.", "This is the lowest state found from six collinear starts. The list's distances and energies, per Ni, are from rougher runs with fewer k-points, on the structure relaxed from parallel spins. With the two compared states relaxed and with the full k-points, the best other state lies 27 meV per Ni higher."]}}